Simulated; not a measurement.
{"series": "Rh through openings in monolayer 1T-HfS₂", "what_changes": "the opening", "about": "These values are gathered from the members' own records, and the series may have further members that aren't given here. A pair of members is compared in the methods that have both. The methods disagree on it if two put it in opposite orders, each by more than any stated margin, and it's otherwise too close to tell if one is within that margin. Signs are counted likewise. A percentage is null where the mean size is within the margin. Agreement between methods doesn't show that they're right.", "quantities": [{"quantity": "the barrier for one neutral atom to pass through, from where it lands on the upper face (0 where it falls into the opening; a low one can hide a deep trap, as it leaves out the energy to get away), in eV", "methods_and_checks": ["Plane-wave PAW DFT in our DFT code, on a neutral, free-standing sheet. r²SCAN+rVV10 (in TaS₂ and NbS₂, rev-vdW-DF2) relaxed the minima and paths, which the learned potential PET-MAD-S 1.6 proposed, and the other functionals are single points at its structures. The barriers are unchecked, as we found no measured one for a metal's passage through a known opening. Against related measurements, mostly on supported sheets or bulk crystals, r²SCAN+rVV10 missed two of our marks. Taking a top under the free atom's energy plus 0.3 eV as passable, it gave 4 of 5 reported outcomes (3 of them inferred with DFT's help), but not the only one that was blocked, Au at bilayer silica. For K on graphene it gave a binding 46% (0.46 eV) stronger, and a height just over 7% lower, than those on graphite, against marks of 25% and 7%. It met our marks on 6 bond lengths in graphene's holes (1.2% off on average; 4 are EXAFS fits of N-doped carbon powders) and on adatoms' sites and magnetism (5 of 6 right, but not Co's site). The search can miss a lower path or minimum. A second one, with other random starts and twice the effort, moved 5 of 58 random cases' barriers by over 0.1 eV: one down by 0.4 eV (53%), and four up by 8 to 14%. Another learned potential led DFT to a barrier over 0.1 eV lower in 2 of 27 (by 4 to 5%), and to such a deeper minimum in 1 of 28 (by 7% of its binding). Cells about twice as large moved 10 barriers by 0.05 eV on average (1.5% of their mean, but 45% of the smallest), and their binding energies by up to 7%, though the cases that depend most on the k-mesh weren't among them. In 4 cases VASP, on the same structures, differed by up to 0.02 eV in the barrier (at most 8%) and up to 0.13 eV in the binding energy (29% of that one)."], "members": [{"member": "no defect", "r²SCAN+rVV10": 2.48, "HSE06+rVV10": 2.47, "rev-vdW-DF2": 2.3, "RPBE": 2.41}, {"member": "one S vacancy in the upper face", "note": "The finer k-mesh moved r²SCAN+rVV10's binding energy from 5.21 to 5.51 eV, so it probably depends on the cell's size too.", "r²SCAN+rVV10": 1.42, "HSE06+rVV10": 1.36, "rev-vdW-DF2": 1.36, "RPBE": 1.63}, {"member": "two S vacancies, one in each face and as close as they can be", "note": "In r²SCAN+rVV10 the opening holds the atom 2.5 eV more tightly than the perfect sheet does, so getting away costs more than passing.", "r²SCAN+rVV10": 1.79, "HSE06+rVV10": 1.79, "rev-vdW-DF2": 1.49, "RPBE": 1.62}], "agreement": {"margin": 0.1, "all methods": {"on_each_member's_sign": {"agree": 3, "disagree": 0}, "on_each_pair's_order": {"agree": 2, "disagree": 0, "too_close_to_tell": 1}}, "HSE06+rVV10 against r²SCAN+rVV10": {"on_each_member's_sign": {"agree": 3, "disagree": 0}, "on_each_pair's_order": {"agree": 3, "disagree": 0}, "mean_difference": -0.0233, "mean_absolute_difference_as_percent_of_the_mean_size": 1.2, "mean_absolute_difference_in_changes_between_members_as_percent_of_their_mean_size": 5.7}, "rev-vdW-DF2 against r²SCAN+rVV10": {"on_each_member's_sign": {"agree": 3, "disagree": 0}, "on_each_pair's_order": {"agree": 3, "disagree": 0}, "mean_difference": -0.18, "mean_absolute_difference_as_percent_of_the_mean_size": 9.5, "mean_absolute_difference_in_changes_between_members_as_percent_of_their_mean_size": 22.6}, "RPBE against r²SCAN+rVV10": {"on_each_member's_sign": {"agree": 3, "disagree": 0}, "on_each_pair's_order": {"agree": 2, "disagree": 0, "too_close_to_tell": 1}, "mean_difference": -0.01, "mean_absolute_difference_as_percent_of_the_mean_size": 7.9, "mean_absolute_difference_in_changes_between_members_as_percent_of_their_mean_size": 35.8}}}, {"quantity": "the atom's binding energy in the deepest minimum that was found at the opening with the sheet's atoms in their places, from the free atom (positive where it binds), in eV", "methods_and_checks": ["Plane-wave PAW DFT in our DFT code, on a neutral, free-standing sheet. r²SCAN+rVV10 (in TaS₂ and NbS₂, rev-vdW-DF2) relaxed the minima and paths, which the learned potential PET-MAD-S 1.6 proposed, and the other functionals are single points at its structures. The barriers are unchecked, as we found no measured one for a metal's passage through a known opening. Against related measurements, mostly on supported sheets or bulk crystals, r²SCAN+rVV10 missed two of our marks. Taking a top under the free atom's energy plus 0.3 eV as passable, it gave 4 of 5 reported outcomes (3 of them inferred with DFT's help), but not the only one that was blocked, Au at bilayer silica. For K on graphene it gave a binding 46% (0.46 eV) stronger, and a height just over 7% lower, than those on graphite, against marks of 25% and 7%. It met our marks on 6 bond lengths in graphene's holes (1.2% off on average; 4 are EXAFS fits of N-doped carbon powders) and on adatoms' sites and magnetism (5 of 6 right, but not Co's site). The search can miss a lower path or minimum. A second one, with other random starts and twice the effort, moved 5 of 58 random cases' barriers by over 0.1 eV: one down by 0.4 eV (53%), and four up by 8 to 14%. Another learned potential led DFT to a barrier over 0.1 eV lower in 2 of 27 (by 4 to 5%), and to such a deeper minimum in 1 of 28 (by 7% of its binding). Cells about twice as large moved 10 barriers by 0.05 eV on average (1.5% of their mean, but 45% of the smallest), and their binding energies by up to 7%, though the cases that depend most on the k-mesh weren't among them. In 4 cases VASP, on the same structures, differed by up to 0.02 eV in the barrier (at most 8%) and up to 0.13 eV in the binding energy (29% of that one)."], "members": [{"member": "no defect", "r²SCAN+rVV10": 4.2, "HSE06+rVV10": 3.94, "rev-vdW-DF2": 4.64, "RPBE": 3.62}, {"member": "one S vacancy in the upper face", "note": "The finer k-mesh moved r²SCAN+rVV10's binding energy from 5.21 to 5.51 eV, so it probably depends on the cell's size too.", "r²SCAN+rVV10": 5.51, "HSE06+rVV10": 5.15, "rev-vdW-DF2": 5.63, "RPBE": 4.61}, {"member": "two S vacancies, one in each face and as close as they can be", "r²SCAN+rVV10": 6.74, "HSE06+rVV10": 6.35, "rev-vdW-DF2": 6.88, "RPBE": 5.82}], "agreement": {"margin": 0.1, "all methods": {"on_each_member's_sign": {"agree": 3, "disagree": 0}, "on_each_pair's_order": {"agree": 3, "disagree": 0}}, "HSE06+rVV10 against r²SCAN+rVV10": {"on_each_member's_sign": {"agree": 3, "disagree": 0}, "on_each_pair's_order": {"agree": 3, "disagree": 0}, "mean_difference": -0.337, "mean_absolute_difference_as_percent_of_the_mean_size": 6.1, "mean_absolute_difference_in_changes_between_members_as_percent_of_their_mean_size": 5.1}, "rev-vdW-DF2 against r²SCAN+rVV10": {"on_each_member's_sign": {"agree": 3, "disagree": 0}, "on_each_pair's_order": {"agree": 3, "disagree": 0}, "mean_difference": 0.233, "mean_absolute_difference_as_percent_of_the_mean_size": 4.3, "mean_absolute_difference_in_changes_between_members_as_percent_of_their_mean_size": 12.6}, "RPBE against r²SCAN+rVV10": {"on_each_member's_sign": {"agree": 3, "disagree": 0}, "on_each_pair's_order": {"agree": 3, "disagree": 0}, "mean_difference": -0.8, "mean_absolute_difference_as_percent_of_the_mean_size": 14.6, "mean_absolute_difference_in_changes_between_members_as_percent_of_their_mean_size": 13.4}}}]}